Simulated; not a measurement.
{"formula": "BaSrNb2O6", "space_group": "P4/mmm", "property": "Bader charges", "method": {"name": "r²SCAN, with Bader's analysis of the density", "program": "our DFT code", "known_error": "In our tests on over 100 crystals, our DFT code's and VASP's mean charges of an element differed by 0.01 e in the median, and by about 0.3 e at most, in perchlorates, where our DFT code's match a calculation with all the electrons."}, "notes": ["A Bader charge is not an oxidation state: in a salt it's usually smaller, and in an alloy it also counts how the atoms share the space.", "Our own script averages the atoms' charges, and gives any maximum of the density on a bond between two like atoms of a non-metal or metalloid to those atoms.", "Electrons between the atoms, as in an electride, count as an atom's unless the density has a maximum there."], "values": {"mean_charges_e": {"Ba": 1.55, "Sr": 1.64, "Nb": 2.48, "O": -1.36}, "mean_basin_volumes_Å3": {"Ba": 21.3, "Sr": 16.5, "Nb": 9.8, "O": 12.8}}, "structure": {"cell": {"a": 4.07, "c": 8.127}, "sites": [["Ba", "1a", 0, 0, 0], ["Sr", "1b", 0, 0, 0.5], ["Nb", "2h", 0.5, 0.5, 0.2535], ["O", "1c", 0.5, 0.5, 0], ["O", "1d", 0.5, 0.5, 0.5], ["O", "4i", 0, 0.5, 0.2569]], "relaxed_in": "r²SCAN", "starting_structure": "a calculated one, made by putting other elements into a structure from the Materials Project or the Crystallography Open Database and relaxing it with the learned potential PET-OMat"}, "ground_state": {"method": "r²SCAN", "program": "our DFT code", "energy_above_hull_meV_per_atom": 1, "magnetic_order": "none"}, "run_times": {"this_property": ["Our DFT code, r²SCAN single point with Bader charges (10 atoms, 648 k-points): 16 s on 4 vCPUs (AMD EPYC)."]}}